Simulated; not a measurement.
{"formula": "YZrTe3", "space_group": "C2/m", "property": "band gap", "method": {"name": "HSE06, without phonons or spin–orbit coupling, but for the values that name the coupling", "program": "dft", "known_error": "In our tests HSE06 closed several narrow gaps, of up to 0.3 eV, and an optical one of 0.75 eV. A zero can also be false where the real crystal has a lower symmetry."}, "notes": ["The calculation keeps the crystal's symmetry, so it could miss a gap that needs orbitals or charges to order, or atoms to pair."], "values": {"band_gap_eV": 0.0, "band_gap_with_spin_orbit_eV": 0.0}, "structure": {"cell": {"a": 7.227, "b": 12.516, "c": 7.264, "beta": 109.93}, "sites": [["Y", "4g", 0, 0.1683, 0], ["Zr", "4h", 0, 0.3327, 0.5], ["Te", "4i", 0.2631, 0, 0.2544], ["Te", "8j", 0.245, 0.1587, 0.7352]], "relaxed_in": "r²SCAN+rVV10", "starting_structure": "a calculated one from the Alexandria database"}, "ground_state": {"method": "r²SCAN+rVV10", "program": "dft", "energy_above_hull_meV_per_atom": 93, "band_gap_eV": 0.0, "band_gap_with_spin_orbit_eV": 0.0, "magnetic_order": "none"}, "notes_on_the_results": {"notes": ["When HSE06 is made self-consistent with spin–orbit coupling, there is still no gap."]}, "run_times": {"this_property": ["HSE06 single point with band energies (10 atoms, 60 k-points, bands at 12 k-points): 38 s on 16 vCPUs (AMD EPYC).", "r²SCAN+SOC single point with band energies (10 atoms, 100 k-points, with a search for the band edges over many further k-points): 30 s on 16 vCPUs (AMD EPYC).", "HSE06+SOC single point with band energies (10 atoms, 60 k-points, bands at 4 k-points): 4.4 min on 32 vCPUs (Intel Xeon).", "r²SCAN single point (10 atoms, 32 k-points): 7 s on 4 vCPUs (AMD EPYC).", "r²SCAN single point (10 atoms, 288 k-points): 11 s on 16 vCPUs (AMD EPYC).", "r²SCAN single point with band energies (10 atoms, 160 k-points, bands at 241 k-points): 16 s on 16 vCPUs (AMD EPYC).", "Together these used 2.8 vCPU-hours."]}}